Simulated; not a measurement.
{"material": "amorphous Sb₁₉Ge₁₂Se₄₁Te₂₈", "nominal_atomic_percent": {"Ge": 12.0, "Sb": 19.0, "Se": 41.0, "Te": 28.0}, "how_its_cells_were_made": "A learned potential (a NEP) cooled 6 melts of about 100 atoms (starting temperature 1200 K) at 0.7 K/ps, under 0.3 GPa, and another, PET-MAD, annealed them. VASP, in r²SCAN+rVV10 without spin, then relaxed each glass's atoms and volume at 0 K. The melts were cooled under a load, which was chosen to bring six trial glasses near their measured densities. So fast a quench leaves more disorder than a real glass has, and the composition may really crystallise or unmix.", "cell": "Number 6 of 6. One cell's values scatter about the glass's.", "atoms_in_the_cell": {"Ge": 12, "Sb": 20, "Se": 42, "Te": 29}, "structure": {"method": "A learned potential's quench, last relaxed in r²SCAN+rVV10 by our DFT code.", "cubic_cell_side_angstrom": 14.921, "positions_angstrom": {"Ge": [[10.93, 2.51, 10.7], [2.65, 8.43, 2.33], [3.57, 2.53, 3.46], [13.72, 12.88, 10.22], [9.0, 8.5, 10.88], [4.67, 6.18, 11.97], [13.8, 1.03, 12.79], [4.6, 2.28, 7.27], [10.84, 11.24, 7.92], [12.03, 9.84, 9.67], [8.48, 4.96, 0.63], [8.66, 1.05, 12.2]], "Sb": [[9.15, 11.64, 2.33], [14.11, 2.61, 4.66], [8.33, 11.88, 12.06], [3.72, 1.51, 0.16], [9.96, 4.4, 3.51], [7.1, 13.92, 0.17], [7.06, 10.21, 8.5], [13.69, 7.53, 2.37], [4.84, 5.34, 0.28], [14.24, 14.22, 1.97], [12.76, 4.79, 14.5], [2.55, 13.75, 12.65], [6.43, 14.51, 5.58], [4.42, 11.0, 1.03], [10.49, 2.0, 6.46], [2.49, 8.93, 8.55], [14.15, 13.87, 5.91], [4.0, 5.55, 8.56], [0.87, 7.18, 13.92], [4.89, 10.77, 5.11]], "Se": [[3.43, 2.88, 9.19], [8.84, 12.07, 9.24], [9.94, 2.95, 12.82], [10.12, 3.33, 1.08], [9.65, 0.61, 10.08], [1.26, 12.98, 7.35], [6.96, 9.59, 11.48], [12.44, 7.63, 8.86], [6.87, 4.05, 14.13], [1.98, 7.99, 4.58], [5.02, 8.67, 2.31], [5.41, 1.85, 2.11], [1.78, 10.31, 1.29], [11.1, 11.78, 0.56], [4.8, 12.48, 3.16], [4.62, 8.1, 7.43], [0.96, 13.75, 3.89], [13.13, 2.01, 14.8], [8.9, 2.23, 4.45], [9.0, 3.79, 7.7], [2.8, 6.85, 10.67], [12.17, 4.01, 5.63], [5.19, 7.56, 13.83], [13.33, 7.76, 14.48], [14.2, 10.55, 10.33], [14.38, 1.34, 6.9], [7.36, 11.36, 14.79], [1.25, 1.13, 12.38], [8.94, 8.35, 8.52], [7.47, 5.27, 2.76], [3.62, 4.35, 13.12], [10.86, 9.63, 11.83], [6.47, 0.93, 7.81], [0.85, 11.84, 12.88], [13.35, 4.95, 2.13], [13.26, 2.09, 10.72], [1.86, 6.4, 1.36], [9.34, 14.32, 13.76], [8.37, 14.11, 2.39], [0.22, 4.75, 13.37], [12.16, 13.32, 8.48], [5.08, 12.66, 6.9]], "Te": [[5.73, 4.42, 6.12], [1.63, 10.23, 5.79], [12.31, 0.75, 3.48], [7.75, 10.4, 5.55], [10.91, 8.28, 2.48], [13.0, 11.59, 2.27], [3.72, 11.16, 9.91], [9.35, 7.22, 14.52], [10.36, 7.59, 5.1], [6.07, 13.49, 11.13], [2.84, 13.78, 0.55], [13.48, 7.18, 5.4], [1.6, 2.54, 1.78], [8.98, 6.11, 11.94], [3.81, 5.0, 4.25], [6.09, 1.18, 12.12], [6.52, 5.6, 10.24], [12.91, 13.51, 12.67], [10.94, 12.43, 4.45], [14.85, 4.5, 9.08], [1.36, 5.87, 7.25], [10.85, 4.64, 9.19], [9.15, 13.88, 6.25], [3.14, 1.02, 5.51], [2.93, 10.33, 12.41], [13.68, 6.38, 10.8], [0.93, 14.27, 9.56], [7.64, 7.87, 4.3], [13.65, 9.88, 5.81]]}}, "density": {"method": "The volume that VASP's r²SCAN+rVV10 gave after the learned potential's quench.", "known_error": "It was about 4% under the measured density in 32 chalcogenide glasses and films.", "g_per_cm3": 5.16}, "thermal_conductivity": {"method": "Calculated by the harmonic theory of Allen and Feldman, in r²SCAN+rVV10 without spin, by our plane-wave PAW DFT code. That relaxed the cell's atoms again at its volume, to 0.003 eV/Å, and found its force constants by perturbation theory, at 300 eV and Γ. They were interpolated to 4×4×4 wavevectors. The long-ranged forces of the Born charges are left out in this cell, where the filled and empty levels at that k-point, which may be a defect's, lie within 0.5 eV, and the levels there are smeared by 0.05 eV. A mode's diffusivity sums its couplings to the others by the heat flux, and we gave that sum's delta function a Gaussian's standard deviation of 0.3 meV, which is four spacings of the lower half of the modes. The modes have Bose–Einstein statistics, and the structure is frozen at every temperature. Anharmonicity, the long free paths of sound waves, any electrons' heat and a film's interfaces are left out.", "known_error": "It usually reads low, and it failed its check on changes. For about 35 chalcogenide glasses and films at room temperature, it gave a median of about 0.75 of the measured value, and 0.6 to 1.15 for eight in ten. Most bulk selenides read about 0.7, as did Ge₂Sb₂Te₅, the best-measured film, while one laboratory's films and two Te-rich glasses mostly read high. It followed the changes among bulk Ge–Ga–Se glasses, but among like tellurides it did worse than assuming none. Other temperatures are unchecked, and many such glasses soften or crystallise below 600 K.", "cautions": ["Some of these results are doubtful; see the notes after them."], "at_300_k_w_per_m_k": 0.137, "along_x_y_and_z_at_300_k_w_per_m_k": [0.129, 0.139, 0.142], "by_temperature_w_per_m_k": {"100 K": 0.128, "150 K": 0.133, "200 K": 0.135, "250 K": 0.136, "300 K": 0.137, "400 K": 0.137, "500 K": 0.138, "600 K": 0.138}, "notes_on_the_results": {"cautions": ["In this cell, some interpolated modes away from Γ are imaginary, and are left out."]}}, "run_times": ["r²SCAN+rVV10 relaxation, perturbation theory and Allen–Feldman sums in our DFT code (103 atoms): 3,038 s on 16 vCPUs (AMD EPYC)."]}